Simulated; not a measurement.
{"formula": "Ca5(BO3)3F", "space_group": "Cm", "property": "relaxed structure and ground state", "method": {"name": "PBE", "program": "dft", "in_general": "The crystal is relaxed with density functional theory in a plane-wave PAW code, using PBE, a GGA functional, with spin. DFT starts from a learned potential's guess (PET-MAD or PET-OMat) where that lies near the starting structure, and from the starting structure too where the guess goes far. A few collinear magnetic orders are tried wherever a moment survives, and the relaxation keeps the starting symmetry unless such an order lowers it. All this is at 0 K, for perfectly ordered crystals, without zero-point energy, spin–orbit coupling, a Hubbard U or long-range dispersion forces."}, "structure": {"cell": {"a": 8.186, "b": 16.214, "c": 3.569, "beta": 100.76}, "sites": [["Ca", "2a", 0, 0, 0], ["Ca", "4b", 0.1095, 0.3818, 0.2871], ["Ca", "4b", 0.2325, 0.1778, 0.6318], ["B", "2a", 0.3524, 0, 0.6713], ["B", "4b", 0.4157, 0.3035, 0.0419], ["O", "2a", 0.1803, 0, 0.5858], ["O", "4b", 0.0533, 0.1458, 0.0572], ["O", "4b", 0.2605, 0.3266, 0.8404], ["O", "4b", 0.4279, 0.2274, 0.2245], ["O", "4b", 0.4388, 0.0741, 0.7148], ["F", "2a", 0.7932, 0, 0.3868]], "relaxed_in": "PBE", "starting_structure": "a measured one from the Crystallography Open Database", "before_relaxation": {"space_group": "Cm", "cell": {"a": 8.129, "b": 16.051, "c": 3.539, "beta": 100.94}, "sites": [["Ca", "2a", 0, 0, 0], ["Ca", "4b", 0.1125, 0.3825, 0.2958], ["Ca", "4b", 0.2343, 0.1782, 0.6337], ["B", "2a", 0.3556, 0, 0.674], ["B", "4b", 0.42, 0.3043, 0.047], ["O", "2a", 0.1826, 0, 0.581], ["O", "4b", 0.0566, 0.1439, 0.055], ["O", "4b", 0.263, 0.3278, 0.843], ["O", "4b", 0.4359, 0.2293, 0.235], ["O", "4b", 0.444, 0.0737, 0.722], ["F", "2a", 0.7952, 0, 0.388]]}}, "values": {"volume_Å3_per_atom": 12.93, "density_g_per_cm3": 2.82, "formation_energy_eV_per_atom": -2.997, "band_gap_eV": 4.26, "least_direct_gap_eV": 4.26, "magnetic_order": "none"}, "measured": ["Measured at an unlisted temperature: a = 8.129 Å, b = 16.051 Å, c = 3.539 Å and β = 100.94° (Acta Crystallographica C 45, 1861, 1989; COD 2018872). The relaxed volume is 2.6% larger. In the measured cell, the relaxed fractional coordinates put every atom within 0.05 Å of its measured place."], "notes_on_the_results": {"notes": ["Relaxed Ca₅(BO₃)₃F: space group Cm, 18 atoms in the primitive cell, 12.93 Å³ per atom, 2.82 g/cm³", "Neighbours: Ca1 has 4 O (1 at 2.28, 1 at 2.32 and 2 at 2.40 Å) and 2 F at 2.38 and 2.50 Å [CaO₄F₂ octahedron, angles 81 to 102°]. Ca2 has 5 O at 2.30 to 2.37 Å and 1 F at 2.42 Å [CaO₅F octahedron, angles 80 to 100°]. Ca3 has 8 O (6 at 2.35 to 2.53 and 2 at 2.91 to 3.06 Å). B1 and B2 have 3 O at 1.39 Å. O1 has 1 B at 1.39 Å and 4 Ca (1 at 2.28, 1 at 2.32 and 2 at 2.91 Å). O2, O3 and O5 have 1 B at 1.39 Å and 3 Ca at 2.31 to 2.52 Å. O4 has 1 B at 1.39 Å and 4 Ca (3 at 2.30 to 2.53 and 1 at 3.06 Å). F has 4 Ca (1 at 2.38, 2 at 2.42 and 1 at 2.50 Å). The shortest Ca–B distance is 2.78 Å and Ca–Ca 3.57 Å.", "Formation energy: −2.997 eV per atom, from fcc Ca (space group Fm-3m), α-rhombohedral B (space group R-3m), O₂ molecules and F₂ molecules.", "Magnetism: no moments survive from a start with parallel spins.", "Band gap (PBE): 4.26 eV, direct, at Γ."]}, "run_times": {"this_calculation": ["PBE single point, 2 runs (18 atoms): 16 s (48 k-points, spin-polarised) and 20 s (180 k-points) on 4 vCPUs (AMD EPYC).", "PBE relaxation (18 atoms, 48 k-points, 6 steps): 14 s on 4 vCPUs (AMD EPYC).", "PBE single point with band energies (18 atoms, 48 k-points, bands at 94 k-points): 9 s on 16 vCPUs (AMD EPYC).", "PBE single point with band energies (18 atoms, 48 k-points, bands at 5 k-points): 9 s on 4 vCPUs (AMD EPYC).", "Together these used 6.3 vCPU-minutes."]}}